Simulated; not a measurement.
{"formula": "CaMgSi2O6", "space_group": "C2/c", "property": "refractive index and optical absorption", "method": {"name": "r²SCAN by independent particles, moved to HSE06's gap, without excitons, local fields, phonons or spin–orbit coupling", "program": "dft", "known_error": "In our tests on 54 crystals with direct gaps over 1.2 eV, it missed the refractive index measured below the gap by 3% on average, while Abbe numbers were about a quarter too high, and absorption near the edge was often only half the measured."}, "notes": ["The onsets share the error of HSE06's gap. In our tests on 19 crystals other than halides to which it gave over 6 eV, HSE06 missed the measured gap, mostly an edge of absorption, by 0.65 eV on average, and was usually too narrow.", "The remaining notes are on the crystal's structure and ground state.", "The gap in r²SCAN is typically 20 to 30% too narrow, by our tests."], "values": {"refractive_index_at_long_wavelengths": 1.6, "electronic_permittivity": 2.55, "refractive_index_at_589_nm": 1.61, "refractive_index_at_589_nm_by_polarisation": {"at 4° from a": 1.6, "along b": 1.61, "nearly perpendicular to the ab plane": 1.62}, "birefringence_at_long_wavelengths": 0.022, "birefringence_at_589_nm": 0.022, "abbe_number": 72, "onset_of_direct_absorption_at_1_per_μm_eV": 6.98, "onset_above_band_gap_eV": 0.48, "onset_of_direct_absorption_at_10_per_μm_eV": 8.16, "direct_absorption_at_589_nm_per_μm": 0, "efficiency_of_an_ideal_solar_cell_0.5_μm_thick_by_direct_absorption_percent": 0.0}, "measured": ["Measured: refractive index 1.67 (diopside, at 589 nm, anisotropic crystal).", "Measured: refractive index 1.695 (powder, white light).", "Measured: refractive index 1.69 (diopside, single crystal, single value for birefringent gem).", "Measured: size of the birefringence 0.029 (diopside, single crystal, natural gem mineral).", "Measured: size of the birefringence 0.029 (diopside, single crystal, natural gem material).", "Measured: size of the birefringence 0.03 (diopside, at 589 nm)."], "structure": {"cell": {"a": 10.012, "b": 9.699, "c": 5.505, "beta": 110.84}, "sites": [["Ca", "4e", 0, 0.107, 0.25], ["Mg", "4e", 0, 0.7601, 0.25], ["Si", "8f", 0.1996, 0.417, 0.1987], ["O", "8f", 0.1143, 0.2751, 0.1114], ["O", "8f", 0.1272, 0.096, 0.6861], ["O", "8f", 0.1547, 0.4882, 0.4315]], "relaxed_in": "r²SCAN", "starting_structure": "a calculated one from the Materials Project"}, "ground_state": {"method": "r²SCAN", "program": "dft", "energy_above_hull_meV_per_atom": 80, "magnetic_order": "none"}, "notes_on_the_results": {"notes": ["Every transition is moved up by 1.13 eV, which makes the least direct gap 6.50 eV, as in HSE06. That is also its band gap.", "The transition across r²SCAN's least direct gap, at Γ, is weak: its Kane energy 2|p|²/m is 0.56 eV, as a mean over polarisations. The first transition at that point whose mean Kane energy is 1 eV or more lies 0.93 eV higher.", "Direct absorption that is under 1 per μm, but can still matter in a thick piece, begins at the least direct gap of 6.50 eV.", "Some polarisation reaches 1 per μm at 6.57 eV, and at 7.41 eV all of them do, a spread of 0.84 eV. The first polarisation lies at 27° from c and the last at 37° from c, 64° apart.", "Up to 14 eV, the mean ε₂, smoothed, has a peak of 3.3 at 11.8 eV.", "The remaining notes are on the crystal's structure and ground state.", "The crystal lies 80 meV per atom above another structure of this formula, a measured one (COD 1000007) in space group C2/c too but with its atoms arranged differently."]}, "run_times": {"this_property": ["HSE06 single point with band energies (20 atoms, 24 k-points, bands at 4 k-points): 18 s on 16 vCPUs (AMD EPYC).", "r²SCAN single point with independent-particle optics, 2 runs (20 atoms, 75 k-points): 17 s (1 k-point for the optics, 47 empty bands) and 5.7 min (66 empty bands) on 4 vCPUs (AMD EPYC).", "Together these used 29 vCPU-minutes."]}}